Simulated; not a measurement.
{"formula": "PbZrO3", "space_group": "Cm", "property": "Seebeck coefficient against doping and temperature", "of": {"carriers": "holes"}, "method": {"name": "Boltzmann equation at a constant relaxation time, on HSE06's bands with spin–orbit coupling, as our own script fitted them to its levels and r²SCAN's", "program": "The DFT code and BoltzTraP2 26.3.1", "known_error": "In our only tests with gaps over 1 eV in r²SCAN, on three oxides and TiCoSb, whose gaps reach 2.2 eV, it fell short of all 14 measured coefficients, typically by a third."}, "notes": ["BoltzTraP2 interpolated the bands from 314 k-points that symmetry leaves distinct, and misses further points near the edges by about 2 meV.", "Each mass is that of one parabolic band with as many holes and the same conductivity or Seebeck coefficient.", "The values without an axis are for grains of all orientations side by side. In so low a symmetry the axes are the conductivity's principal ones, which are found anew at each doping and temperature.", "While one sign of carrier conducts, the coefficient depends on how the relaxation time changes with energy, and not on its length. The second set of values has scattering in proportion to the density of states, which in doped crystals missed measurements by more, nearly always falling short, and sometimes had the wrong sign.", "Doping only moves the Fermi level in the static crystal's bands, which is crude at 10²¹ per cm³. Phonon drag and polarons are left out, and whether the crystal can be so doped or so heated isn't calculated.", "The remaining notes are on the crystal's structure and ground state.", "The gap in r²SCAN is typically 20 to 30% too narrow, by our tests.", "With spin–orbit coupling a gap in r²SCAN is usually too narrow, so it needn't be nearer the real one than the gap without."], "caution": "Some of these results are doubtful; see the notes after them.", "values": {"net_doping_per_cm3": [1e+18, 1e+19, 1e+20, 1e+21], "seebeck_coefficient_microvolt_per_K": {"300 K": [471, 279, 134, 55], "600 K": [610, 414, 234, 103], "900 K": [689, 492, 301, 140]}, "seebeck_coefficient_with_scattering_by_density_of_states_microvolt_per_K": {"300 K": [397, 202, 46, 21], "600 K": [499, 303, 126, 39], "900 K": [574, 377, 190, 60]}, "seebeck_coefficient_by_axis_microvolt_per_K": {"best conducting": {"300 K": [462, 269, 116, 56], "600 K": [584, 388, 209, 104], "900 K": [664, 467, 278, 142]}, "second": {"300 K": [489, 300, 159, 47], "600 K": [633, 437, 252, 92], "900 K": [702, 504, 311, 129]}, "third": {"300 K": [470, 279, 139, 64], "600 K": [627, 431, 254, 114], "900 K": [710, 513, 321, 150]}}, "conductivity_over_relaxation_time_1e18_per_ohm_m_s": {"300 K": [0.04, 0.4, 3.7, 28], "600 K": [0.035, 0.35, 3.3, 27], "900 K": [0.03, 0.3, 2.9, 25]}, "conductivity_over_relaxation_time_by_axis_1e18_per_ohm_m_s": {"best conducting": {"300 K": [0.062, 0.62, 5.3, 32], "600 K": [0.047, 0.46, 4.2, 30], "900 K": [0.035, 0.35, 3.3, 27]}, "second": {"300 K": [0.031, 0.31, 3.4, 28], "600 K": [0.033, 0.33, 3.3, 27], "900 K": [0.031, 0.31, 3.0, 25]}, "third": {"300 K": [0.027, 0.27, 2.5, 25], "600 K": [0.025, 0.25, 2.4, 24], "900 K": [0.024, 0.24, 2.4, 22]}}, "fermi_level_below_the_valence_band_top_eV": {"300 K": [-0.07, -0.01, 0.08, 0.25], "600 K": [-0.22, -0.1, 0.04, 0.24], "900 K": [-0.4, -0.22, -0.03, 0.21]}, "conductivity_mass_in_electron_masses": {"300 K": [0.7, 0.7, 0.76, 1.0], "600 K": [0.81, 0.81, 0.85, 1.0], "900 K": [0.94, 0.94, 0.97, 1.1]}, "seebeck_mass_in_electron_masses": {"300 K": [0.84, 0.86, 1.1, 1.9], "600 K": [1.2, 1.2, 1.4, 1.9], "900 K": [1.5, 1.5, 1.6, 1.9]}, "highest_power_factor_over_relaxation_time_1e10_W_per_m_K2_s": {"300 K": 8.9, "600 K": 29, "900 K": 49}, "doping_at_that_power_factor_per_cm3": {"300 K": 7e+20, "600 K": 9e+20, "900 K": 1e+21}, "seebeck_coefficient_at_that_power_factor_microvolt_per_K": {"300 K": 68, "600 K": 110, "900 K": 140}, "with_a_coefficient_of_at_least_100_microvolt_per_K": {"highest_power_factor_over_relaxation_time_1e10_W_per_m_K2_s": {"300 K": 8.0}, "doping_at_that_power_factor_per_cm3": {"300 K": 2e+20}, "seebeck_coefficient_at_that_power_factor_microvolt_per_K": {"300 K": 100}}, "gap_of_these_bands_eV": 3.41}, "structure": {"cell": {"a": 8.392, "b": 8.266, "c": 4.203, "beta": 90.61}, "sites": [["Pb", "2a", 0, 0, 0], ["Pb", "2a", 0.4842, 0, 0.9489], ["Zr", "4b", 0.2134, 0.2504, 0.521], ["O", "2a", 0.1611, 0, 0.5524], ["O", "2a", 0.713, 0, 0.5792], ["O", "4b", 0.1873, 0.233, 0.0392], ["O", "4b", 0.4516, 0.2192, 0.5635]], "relaxed_in": "r²SCAN", "starting_structure": "a calculated one from the Alexandria database"}, "ground_state": {"method": "r²SCAN", "program": "dft", "energy_above_hull_meV_per_atom": 38, "magnetic_order": "none"}, "notes_on_the_results": {"notes": ["The bands are r²SCAN's, corrected by a fit to HSE06's own levels at 48 k-points. Near the edges the fit misses a point that is left out of it by about 4 meV, on average.", "The bands have a gap of 3.41 eV, against a gap of 2.83 eV in r²SCAN with spin–orbit coupling.", "Within 0.3 eV of their top, the valence bands have maxima at the zone-boundary point k = (1, 0, 0) (one valley), at the zone-boundary point k = (0, 0, 0.5) (one valley, 0.08 eV lower) and at the zone-boundary point k = (1, 0, 0) (one valley, 0.18 eV lower). Here k is in the reciprocal axes of the conventional cell. Valleys with a barrier of under 15 meV between them count as one.", "The highest power factor is sought among the dopings of 10¹⁷ to 10²¹ per cm³ that give the coefficient the carriers' own sign, and leave the Fermi level within 0.5 eV of the gap. At 900 K it is still rising at one of those limits. At 300 K its coefficient is under 100 μV/K in size, so the carriers' own conduction of heat would leave a poor thermoelectric."]}, "run_times": {"this_property": ["r²SCAN+SOC single point with band energies, 6 runs (10 atoms, 64 k-points): from 9 s (bands at 14 k-points) to 33 s (bands at 157 k-points) on 16 vCPUs (AMD EPYC), summing to 97 s.", "Gaussian-process model of a hybrid's correction to the bands, 3 runs: 1 to 2 s each on 4 vCPUs (AMD EPYC), summing to 5 s.", "HSE06+SOC single point with band energies, 2 runs (10 atoms, 36 k-points, light settings): 71 s (bands at 15 k-points) and 1.8 min (bands at 19 k-points) on 16 vCPUs (AMD EPYC).", "BoltzTraP2, band interpolation and Boltzmann transport (10 atoms, 12 bands, 314 irreducible k-points): 6 s on 4 vCPUs (AMD EPYC).", "BoltzTraP2, band interpolation and search for valleys (10 atoms, 12 bands, 314 irreducible k-points): 4 s on 4 vCPUs (AMD EPYC).", "Together these used 74 vCPU-minutes."]}}